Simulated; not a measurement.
{"formula": "Fe3Sn2", "space_group": "R-3m", "property": "dilute substitutional solute", "of": {"solute": "Cu"}, "method": {"name": "r²SCAN supercell, relaxed in a fixed cell and corrected for its strain", "program": "dft", "known_error": "In pure non-magnetic metals, plain r²SCAN missed 22 measured heats of solution by 0.13 eV on average and up to 0.5, 32 changes of volume by 0.6 Å³ and up to 3.8, with transition metals' the worst, and 18 bindings with a vacancy by 0.07 eV and up to 0.2, and all three heats at saturation were 0.3 to 0.7 eV too high; no compound was checked; no magnet was checked in this functional."}, "notes": ["One atom of Cu took the place of one of Fe or Sn in a ferromagnetic supercell of 60 atoms that repeats every 10.5 Å, and the atoms were relaxed in the fixed cell. Each of three unlike sites was calculated.", "An element's sites are numbered in the order in which the structure lists them.", "The values leave out spin–orbit coupling.", "The remaining notes are on the crystal's structure and ground state.", "r²SCAN puts the magnetic metals Cr, Fe and Co too low in energy beside many of their compounds, so one that has been made can seem unstable, most of all where that element is among its competing phases. r²SCAN puts grey tin, the reference for Sn, about 0.1 eV per atom too far below white tin, the metal (against the real difference in Mehl et al., arXiv:2010.07168). So a metal's formation energy can be about 0.1 eV too high for each Sn atom, as our fit to measured intermetallics also finds, with a wide scatter. That changes its energy above the hull only where elemental Sn is a competing phase.", "r²SCAN can give a metal moments that are too large, or that the real one lacks, and can choose the wrong order."], "caution": "The crystal's structure or ground state is in some doubt; see the notes after the results.", "values": {"replaces": "Fe", "heat_of_solution_from_its_element_eV": 0.13, "chemical_potential_of_the_replaced_atom_for_that_heat_from_its_element_eV": 0.0, "heat_of_solution_at_saturation_eV": 0.13, "change_of_volume_Å3_per_solute_atom": 0.7}, "structure": {"cell": {"a": 5.333, "c": 20.008}, "sites": [["Fe", "18h", 0.1596, 0.8404, 0.4468], ["Sn", "6c", 0, 0, 0.1047], ["Sn", "6c", 0, 0, 0.3303]], "relaxed_in": "r²SCAN", "starting_structure": "a calculated one from the Materials Project"}, "ground_state": {"method": "r²SCAN", "program": "dft", "energy_above_hull_meV_per_atom": 70, "magnetic_order": "ferromagnetic"}, "notes_on_the_results": {"notes": ["Its heat of solution on Fe is 0.13 eV, counted from fcc Cu (space group Fm-3m). By these energies the host lies above a mixture of other phases, and so can't grow in equilibrium. The conditions that those would set stand in for its growth, with a chemical potential, counted from the element at 0 K, of 0.00 eV for Fe. The heat would be 0.96 eV on Sn1 and 0.98 eV on Sn2. None of the compounds of Cu that were calculated would form first in that growth, so the heat at saturation is the same. The higher the heat at saturation, the less dissolves. The host lies 70 meV per atom above its competing phases of other formulas, and is taken as level with them for the chemical potentials, which is a convention: setting them by the host and some of those phases could move a heat by many times that much.", "With the Cu on Fe, relaxing moves the nearest atoms: 6 Fe by 0.02 Å outwards on average; 5 Sn by under 0.01 Å on average. The Cu ends 0.11 Å off the site, and as nearest neighbours has 6 Fe at 2.65 to 2.76 Å and 5 Sn at 2.65 to 2.81 Å. By the cell's stress and the host's bulk modulus, each atom of Cu would swell the crystal by 0.7 Å³, or 4% of a mean atom's volume. The Cu has next to no moment. It changes the crystal's net moment by −2.08 μB.", "On Sn1 the Cu would change the volume by −5.8 Å³, and has 9 Fe at 2.57 to 2.61 Å. On Sn2 it would change the volume by −8.2 Å³, and has 6 Fe at 2.67 to 2.74 Å and 3 Sn at 2.86 Å.", "No site between the atoms was calculated. Each cell was relaxed again after the Cu had been pushed 0.3 Å off its place, so that no symmetry could hold it. That gained no more than 0.02 eV. A lower form may still have been missed. Zero-point motion and the entropy of vibrations are left out.", "The remaining notes are on the crystal's structure and ground state.", "Learned potentials relaxed some other structures of this formula and put them higher, and DFT didn't calculate them, so one may still be lower."]}, "run_times": {"this_property": ["Choice of a supercell: 2 s on 16 vCPUs (AMD EPYC).", "r²SCAN single point (10 atoms, 1,080 k-points, spin-polarised): 2.3 min on 16 vCPUs (AMD EPYC).", "r²SCAN single point, 9 runs (spin-polarised): from 97 s (10 atoms, 1,080 k-points) to 14 min (60 atoms, 180 k-points) on 16 vCPUs (AMD EPYC), summing to 36 min.", "r²SCAN single point, 2 runs (60 atoms, 180 k-points, spin-polarised): 6.9 to 12 min each on 32 vCPUs.", "r²SCAN relaxation in a fixed cell, 9 runs (60 atoms, 3×3×3 k-mesh, spin-polarised): from 3.7 min (4 steps) to 6.5 min (7 steps) on 16 vCPUs (AMD EPYC), summing to 45 min.", "Together these used 32 vCPU-hours.", "Its runs, timed or not, include those on the perfect crystal, but not any shared ones behind its elements' energies and its competing phases."]}}